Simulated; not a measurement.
{"material": "amorphous SiO₂/largely crystalline HfO₂ with an oxide layer of 75% B and 25% Hg", "family": "dipole layers between amorphous silica and largely crystalline hafnia", "design": {"dopant": "Hg", "codopant": "B", "share": 75}, "added_cations_1e14_per_cm2": {"B": 5.44, "Hg": 1.81}, "method": "Learned potentials made this structure. NEP89 quenched the two films, and PET-MAD relaxed them, and then, with every mass set to 25 u, melted the middle of the stack at 5000 K, held it at 3200 K for 4.5 ps, cooled it to 1400 K in 9 ps and then to 100 K, and relaxed it. r²SCAN at 500 eV (PAW, Γ point, dipole correction) then relaxed it for up to 12 steps, towards 0.12 eV/Å. Atoms tagged 0 stayed where the potentials put them, and those tagged 2 moved as one body. The undoped stacks' and crystalline oxides' values were calculated beforehand in the DFT code, with the same PAW files. A threshold shift is the vacuum step of a blank, which is the same stack with a layer of HfO₂, less this stack's.", "check_against_measurements": "This method missed its check: for six elements, differences between mean shifts were 0.32 V off, where 0.25 was allowed and predicting no change gives 0.44. That supports a large change's direction, and not its size. The other quantities are unchecked. No measured shift was compared for B. No measured shift was compared for Hg.", "limits": "There is no silicon channel, gate metal or fixed charge, and the layer was put at the interface by hand. The potentials have no explicit long-range electrostatics. PET-MAD's energies favour large dipoles more than r²SCAN's do, so it probably exaggerates differences between layers. The slab's free faces can set its gap. The melt's height is fixed by an assumed volume for each oxide, which the added thickness mostly repeats.", "note": "This is one small glass. Its step scatters from glass to glass by 0.6 to 1.2 V, depending on the layer, so only the mean of many is a prediction. A state's shares are as the DFT code divides it among the atoms, and another division would give other shares.", "zero_of_the_shifts": "The blank only adds HfO₂ to HfO₂, which should shift nothing, yet its vacuum step lies 0.26 ± 0.05 V from that of the stack with no layer, for an unknown cause. So the zero of these shifts is unsure by about that much, and those from the blank were mostly more negative than the measured ones.", "threshold_shift_of_all_cells_V": {"mean": -0.563, "standard_error": 0.1, "cells": 96, "mean_from_the_stack_with_no_layer": -0.303}, "left_out_of_the_mean_because": "the gap was under 0.2 eV", "r2SCAN": {"vacuum_step_hafnia_less_silica_eV": -1.261, "slab_gap_eV": 0.028, "highest_filled_state_shares": {"O": 0.89, "Si": 0.0, "Hf": 0.03, "Hg": 0.07, "B": 0.01}, "lowest_empty_state_shares": {"O": 0.76, "Si": 0.01, "Hf": 0.02, "Hg": 0.2, "B": 0.01}, "threshold_shift_V": -0.006, "largest_force_left_eV_per_angstrom": 2.453, "dopants": {"B": {"effective_coordination_number": 2.8, "oxygen_bond_angstrom": 1.357, "share_of_its_oxygens_on_Si": 0.25, "share_of_its_oxygens_on_Hf": 0.62}, "Hg": {"effective_coordination_number": 1.43, "oxygen_bond_angstrom": 2.146, "share_of_its_oxygens_on_Si": 0.33, "share_of_its_oxygens_on_Hf": 0.33}}, "Si_O_Si_bridges": 44, "oxygens_on_one_Si": 8, "O_O_bonds": 0}, "structure_from_the_learned_potentials": {"cell_angstrom": [10.5, 10.5, 29.0], "elements": "O O Si O O O O O O Si Si O Si Si Si O O O Si O O O Si O O O Si Si O O Si O O O Si O Si O O Si O O O O O Si O Si O Si Si O O Si Si Si O O O O O Si O O O O Si Si O O O O Hf O O Hf Hf O O Hf O O O Hf O O O O O O O O O Hf O O O Hf Hf O O Hf O Hf O O Hf O Hf O Hf O O O Hf O Hf Hf O O O O O Hf Hf O Hf Hf Hf Hf O O O O O O Hf O O O O Hf O O Hg O B O O B B B O O Hg B O O B O O O O", "tags": "0111101110000010111110111110000101101110001000100110001101101110110101012112212111112221121122221122211112222121211112222211211211111122112222221111111111111111111", "positions_angstrom": [[4.499, 5.243, 8.208], [1.879, 2.464, 9.915], [5.328, 4.037, 12.167], [7.346, 8.895, 13.886], [2.233, 7.935, 11.404], [5.368, 9.921, 8.038], [7.767, 6.369, 14.085], [9.033, 0.348, 10.027], [8.724, 5.888, 11.445], [0.792, 3.009, 8.859], [7.914, 2.068, 6.584], [8.447, 5.785, 8.718], [2.76, 0.124, 5.844], [0.438, 2.083, 6.074], [8.329, 6.779, 10.134], [2.792, 8.955, 5.431], [9.355, 4.387, 13.545], [9.345, 8.028, 9.823], [8.186, 5.305, 12.912], [7.047, 7.663, 10.676], [0.744, 9.645, 10.218], [0.823, 3.657, 5.689], [5.604, 7.881, 11.485], [6.05, 1.011, 10.033], [9.303, 9.382, 12.147], [7.946, 2.474, 11.118], [1.657, 1.854, 11.422], [3.788, 9.513, 8.232], [1.086, 4.467, 8.14], [6.609, 2.054, 5.579], [2.963, 7.455, 6.261], [2.599, 5.944, 10.012], [4.731, 3.863, 5.954], [5.465, 2.408, 12.125], [4.191, 5.685, 9.755], [4.02, 1.155, 5.426], [2.564, 4.418, 13.074], [6.787, 4.552, 12.556], [5.018, 9.341, 11.812], [8.201, 5.135, 7.261], [9.337, 1.757, 5.831], [6.716, 5.608, 6.692], [0.048, 1.719, 11.681], [8.079, 3.522, 7.288], [2.84, 0.066, 7.463], [6.01, 0.874, 8.454], [4.743, 7.081, 10.346], [5.057, 2.26, 6.112], [9.622, 5.495, 6.49], [9.335, 1.86, 10.594], [6.646, 1.55, 11.431], [3.342, 8.028, 7.738], [1.396, 0.926, 5.384], [5.08, 5.308, 6.679], [2.213, 9.462, 10.84], [6.602, 7.507, 14.236], [7.493, 1.018, 7.775], [2.383, 0.41, 11.659], [4.191, 4.43, 13.251], [1.676, 6.366, 6.278], [4.829, 4.508, 10.686], [8.252, 10.01, 13.221], [9.84, 2.988, 9.55], [4.261, 6.503, 5.881], [3.373, 9.621, 9.753], [1.497, 9.372, 13.688], [0.707, 5.04, 6.628], [9.688, 9.44, 10.569], [0.707, 1.94, 7.656], [2.298, 2.956, 12.38], [5.08, 1.998, 7.725], [7.187, 0.449, 12.444], [9.093, 4.676, 22.077], [9.017, 10.181, 19.873], [0.433, 10.088, 18.146], [3.842, 2.09, 23.183], [7.342, 2.091, 23.185], [2.169, 2.061, 19.521], [5.591, 6.039, 23.558], [2.234, 8.937, 18.166], [2.059, 7.468, 19.645], [0.13, 3.006, 18.655], [10.331, 6.085, 15.714], [7.333, 6.257, 19.325], [0.338, 8.813, 21.801], [9.094, 3.234, 23.607], [3.841, 8.812, 21.798], [2.193, 10.144, 19.951], [8.867, 3.338, 16.212], [3.845, 6.091, 21.599], [8.94, 1.04, 16.71], [7.19, 2.271, 17.654], [7.336, 8.811, 21.8], [9.086, 9.925, 22.084], [7.339, 6.092, 21.599], [9.087, 0.791, 23.557], [2.071, 4.884, 19.942], [10.417, 4.167, 15.213], [5.589, 9.929, 22.087], [7.346, 3.562, 21.791], [2.09, 3.232, 23.601], [0.364, 1.024, 19.497], [5.654, 2.21, 19.732], [5.604, 3.647, 18.328], [8.911, 2.229, 19.851], [0.342, 6.093, 21.598], [5.594, 4.679, 22.076], [5.59, 0.794, 23.564], [0.338, 7.336, 23.187], [7.101, 9.944, 18.001], [3.84, 7.337, 23.187], [5.59, 10.24, 20.052], [9.086, 8.48, 23.612], [5.53, 4.913, 19.991], [2.212, 3.521, 18.089], [5.622, 7.384, 19.375], [7.226, 0.892, 19.424], [0.34, 2.089, 23.181], [2.089, 6.037, 23.554], [3.844, 3.561, 21.789], [2.09, 0.79, 23.554], [0.338, 0.842, 21.598], [9.174, 7.3, 19.621], [9.008, 8.911, 18.112], [7.336, 7.336, 23.188], [9.189, 9.294, 16.14], [0.448, 6.283, 19.495], [2.089, 9.924, 22.082], [5.643, 8.452, 17.564], [3.834, 6.272, 19.391], [0.278, 7.513, 17.653], [2.034, 9.003, 16.102], [7.058, 4.93, 17.947], [3.981, 10.03, 17.936], [3.847, 0.842, 21.6], [2.089, 8.48, 23.61], [3.956, 0.948, 19.401], [9.284, 4.661, 19.834], [7.337, 0.842, 21.601], [0.342, 3.562, 21.787], [5.587, 8.483, 23.616], [2.093, 4.676, 22.076], [9.09, 6.039, 23.556], [5.592, 3.236, 23.602], [4.203, 10.479, 13.495], [8.931, 0.404, 14.395], [1.696, 9.142, 14.888], [7.522, 7.537, 17.748], [3.742, 7.531, 17.767], [0.355, 6.348, 16.9], [9.548, 3.358, 19.408], [9.031, 0.056, 15.736], [1.468, 2.773, 16.354], [3.974, 2.346, 17.795], [2.908, 1.533, 15.245], [2.307, 6.578, 11.22], [3.874, 4.819, 17.988], [0.923, 5.316, 17.659], [8.31, 2.282, 16.814], [5.823, 7.793, 15.632], [2.106, 5.76, 12.286], [1.744, 4.4, 14.416], [5.628, 7.138, 12.949]]}, "structure_after_r2SCAN": {"cell_angstrom": [10.5, 10.5, 29.0], "elements": "O O Si O O O O O O Si Si O Si Si Si O O O Si O O O Si O O O Si Si O O Si O O O Si O Si O O Si O O O O O Si O Si O Si Si O O Si Si Si O O O O O Si O O O O Si Si O O O O Hf O O Hf Hf O O Hf O O O Hf O O O O O O O O O Hf O O O Hf Hf O O Hf O Hf O O Hf O Hf O Hf O O O Hf O Hf Hf O O O O O Hf Hf O Hf Hf Hf Hf O O O O O O Hf O O O O Hf O O Hg O B O O B B B O O Hg B O O B O O O O", "tags": "0111101110000010111110111110000101101110001000100110001101101110110101012112212111112221121122221122211112222121211112222211211211111122112222221111111111111111111", "positions_angstrom": [[4.499, 5.243, 8.208], [1.901, 2.493, 9.926], [5.36, 3.984, 12.126], [7.281, 8.726, 13.763], [2.395, 8.014, 11.602], [5.368, 9.921, 8.038], [7.948, 6.218, 13.847], [9.117, 0.295, 9.986], [8.976, 5.746, 11.329], [0.792, 3.009, 8.859], [7.914, 2.068, 6.584], [8.447, 5.785, 8.718], [2.76, 0.124, 5.844], [0.438, 2.083, 6.074], [8.51, 6.693, 10.086], [2.792, 8.955, 5.431], [9.39, 4.053, 13.309], [9.467, 7.97, 9.729], [8.326, 5.113, 12.707], [7.236, 7.497, 10.68], [0.822, 9.578, 10.251], [0.823, 3.657, 5.689], [5.778, 7.708, 11.348], [6.097, 0.976, 10.042], [9.288, 9.234, 12.046], [8.013, 2.388, 11.136], [1.714, 1.864, 11.425], [3.788, 9.513, 8.232], [1.086, 4.467, 8.14], [6.609, 2.054, 5.579], [2.963, 7.455, 6.261], [2.636, 6.072, 10.095], [4.731, 3.863, 5.954], [5.516, 2.352, 12.122], [4.185, 5.671, 9.737], [4.02, 1.155, 5.426], [2.671, 4.407, 13.156], [6.859, 4.508, 12.331], [5.361, 9.233, 11.602], [8.201, 5.135, 7.261], [9.337, 1.757, 5.831], [6.716, 5.608, 6.692], [0.11, 1.655, 11.678], [8.079, 3.522, 7.288], [2.84, 0.066, 7.463], [6.01, 0.874, 8.454], [4.901, 7.038, 10.177], [5.057, 2.26, 6.112], [9.622, 5.495, 6.49], [9.397, 1.797, 10.587], [6.704, 1.496, 11.438], [3.342, 8.028, 7.738], [1.396, 0.926, 5.384], [5.08, 5.308, 6.679], [2.289, 9.477, 10.866], [6.708, 7.241, 14.056], [7.493, 1.018, 7.775], [2.457, 0.423, 11.673], [4.298, 4.338, 13.307], [1.676, 6.366, 6.278], [4.731, 4.476, 10.707], [8.256, 9.824, 13.143], [9.853, 2.958, 9.564], [4.261, 6.503, 5.881], [3.427, 9.603, 9.772], [1.467, 9.728, 13.974], [0.707, 5.04, 6.628], [9.752, 9.371, 10.496], [0.707, 1.94, 7.656], [2.295, 2.956, 12.447], [5.08, 1.998, 7.725], [7.236, 0.42, 12.51], [9.342, 3.71, 21.684], [9.274, 9.272, 19.481], [0.712, 9.252, 17.776], [4.091, 1.123, 22.789], [7.591, 1.124, 22.791], [2.403, 1.176, 19.061], [5.84, 5.072, 23.164], [2.443, 8.026, 17.857], [2.309, 6.561, 19.352], [0.371, 2.172, 18.274], [10.058, 5.355, 15.699], [7.574, 5.369, 18.963], [0.587, 7.846, 21.408], [9.344, 2.268, 23.213], [4.09, 7.845, 21.405], [2.458, 9.24, 19.572], [9.082, 2.521, 15.862], [4.095, 5.124, 21.206], [9.337, 0.303, 16.67], [7.44, 1.471, 17.322], [7.585, 7.844, 21.406], [9.335, 8.958, 21.691], [7.589, 5.126, 21.206], [9.336, -0.176, 23.164], [2.299, 3.958, 19.529], [10.468, 3.608, 14.9], [5.838, 8.962, 21.694], [7.595, 2.595, 21.398], [2.34, 2.265, 23.207], [0.583, 0.168, 19.121], [5.846, 1.292, 19.292], [5.819, 2.783, 17.898], [9.173, 1.343, 19.485], [0.591, 5.126, 21.204], [5.843, 3.712, 21.682], [5.839, -0.173, 23.17], [0.588, 6.369, 22.794], [7.421, 9.172, 17.588], [4.089, 6.37, 22.794], [5.845, 9.268, 19.58], [9.335, 7.514, 23.218], [5.789, 3.97, 19.58], [2.393, 2.733, 17.692], [5.865, 6.478, 19.129], [7.486, 0.037, 19.072], [0.589, 1.122, 22.788], [2.338, 5.07, 23.16], [4.093, 2.594, 21.396], [2.339, -0.177, 23.161], [0.587, -0.125, 21.204], [9.427, 6.406, 19.216], [9.298, 8.071, 17.739], [7.585, 6.369, 22.795], [9.511, 8.619, 15.781], [0.699, 5.409, 19.168], [2.338, 8.957, 21.689], [5.83, 7.753, 17.44], [4.09, 5.377, 19.064], [0.59, 6.759, 17.345], [2.296, 8.079, 15.753], [7.231, 4.127, 17.487], [4.172, 9.203, 17.545], [4.097, -0.125, 21.207], [2.339, 7.513, 23.217], [4.163, 0.067, 19.027], [9.482, 3.77, 19.45], [7.586, -0.125, 21.207], [0.591, 2.595, 21.394], [5.836, 7.516, 23.223], [2.343, 3.709, 21.682], [9.339, 5.072, 23.162], [5.842, 2.27, 23.209], [4.632, 10.129, 13.338], [9.058, 0.018, 14.362], [1.787, 8.825, 14.861], [7.706, 6.751, 17.466], [4.002, 6.688, 17.503], [0.465, 5.579, 16.64], [9.789, 2.484, 19.032], [9.336, -0.57, 15.579], [1.582, 2.191, 15.856], [4.167, 1.508, 17.316], [2.921, 0.902, 14.872], [2.429, 6.648, 11.343], [4.082, 3.961, 17.604], [1.13, 4.527, 17.278], [8.607, 1.501, 16.57], [5.965, 7.326, 15.474], [2.288, 5.792, 12.394], [1.804, 4.391, 14.481], [5.66, 6.961, 12.802]]}, "run_times": ["melt and quench of 2 cells with the learned potential PET-MAD, 64 runs (163 atoms): 2,008 to 6,392 s each on 4 vCPUs (AMD EPYC, Intel Xeon).", "r²SCAN relaxation, 120 runs (163 atoms): 135 to 1,587 s each on 16 vCPUs (AMD EPYC, Intel Xeon).", "HSE06 single point, 3 runs (163 atoms): 745 to 1,022 s each on 16 vCPUs (Intel Xeon)."]}